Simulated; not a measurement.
{"formula": "Cs2Sr3Cl8", "space_group": "C2/m", "property": "spin–orbit splittings at the band edges", "method": {"name": "r²SCAN with spin–orbit coupling", "program": "dft", "known_error": "In our tests on 11 semiconductors with no atom heavier than tellurium, r²SCAN's split-off energies were typically 5% under the measured ones (in Carrier and Wei, arXiv:cond-mat/0403409), while its gaps are usually too narrow, and its spin splittings have had only one test against measurement (Sakano et al., arXiv:1205.3005)."}, "notes": ["The bands, and so the gap, were made self-consistent with spin–orbit coupling, with no atom moved.", "The crystal has an inversion, which with time reversal keeps every level twofold, so no band's spins are split.", "Coordinates of k are in the reciprocal axes of the conventional cell.", "The remaining notes are on the crystal's structure and ground state.", "The gap of a halide in r²SCAN+rVV10 is typically 25 to 35% too narrow, by our tests."], "structure": {"cell": {"a": 16.26, "b": 8.8, "c": 7.478, "beta": 109.51}, "sites": [["Cs", "4i", 0.2731, 0, 0.8355], ["Sr", "2a", 0, 0, 0], ["Sr", "4h", 0, 0.2586, 0.5], ["Cl", "4i", 0.0963, 0, 0.4068], ["Cl", "4i", 0.3877, 0, 0.5282], ["Cl", "8j", 0.1035, 0.2212, 0.8921]], "relaxed_in": "r²SCAN+rVV10", "starting_structure": "a calculated one from the Alexandria database"}, "values": {"r²SCAN_gap_without_the_coupling_eV": 5.88, "r²SCAN_gap_with_the_coupling_eV": 5.87, "valence_top_at": "near k = (0.17, 0.5, −0.5)", "conduction_bottom_at": "Γ", "valence_spin_splitting_meV": 0, "valence_spin_splitting_coefficient_α_eV_Å": 0, "conduction_spin_splitting_meV": 0, "conduction_spin_splitting_coefficient_α_eV_Å": 0}, "ground_state": {"method": "r²SCAN+rVV10", "program": "dft", "energy_above_hull_meV_per_atom": 80, "magnetic_order": "none"}, "notes_on_the_results": {"notes": ["Without the coupling, neither edge is a threefold level that lies clear of the other bands, so no split-off energy is given."]}, "run_times": {"this_property": ["r²SCAN single point, 2 runs (13 atoms): 8 s (24 k-points) and 14 s (84 k-points) on 4 vCPUs (Intel Xeon).", "r²SCAN single point with band energies, 2 runs (13 atoms, 24 k-points): 6 s (bands at 28 k-points) and 14 s (bands at 65 k-points) on 16 vCPUs (Intel Xeon).", "r²SCAN+SOC single point with band energies (13 atoms, 24 k-points, with a search for the band edges over many further k-points): 26 s on 16 vCPUs (Intel Xeon).", "Together these used 14 vCPU-minutes."]}}